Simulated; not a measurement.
{"formula": "Ag2PdF4", "space_group": "I4/mmm", "property": "relaxed structure and formation energy", "method": {"name": "r²SCAN", "program": "dft", "known_error": "On oxides and halides in our tests, it missed measured formation enthalpies by 0.07 eV per atom and volumes by 1% on average. Its competing phases and elements may have used any of our builds. Put on one zero, their energies agreed within 0.13 meV per atom in nine of ten, but about one magnetic run in fifty ended in another state."}, "notes": ["A learned potential took the relaxation's first steps, and DFT finished it. No distortion of lower symmetry was looked for, except any that an order of spins or orbitals brings, so the crystal may be unstable against one.", "The hull is built from a list of measured and predicted phases of these elements, in the same method. Most of those were relaxed by a learned potential and then loosely by DFT, which in a few left the potential's cell as it was.", "In our tests the cohesive energies of 22 transition metals missed by 0.4 eV per atom on average, and a compound carries its elements' errors in proportion.", "Through its 8 F, Ag shares faces with 2 Ag, edges with 4 Ag and 4 Pd, and corners with 8 Ag. Through its 4 F, Pd shares edges with 8 Ag.", "The formation energy is relative to fcc Ag, fcc Pd (ferromagnetic in r²SCAN, unlike the real metal; the moments lower that metal by about 10 meV per Pd atom) and F₂ molecules.", "r²SCAN puts Cu's and Ag's filled d levels too high, so such a compound's gap is typically 1 to 2 eV too narrow, and can close."], "caution": "Some of these results are doubtful; see the notes after them.", "values": {"formation_energy_eV_per_atom": -1.248, "energy_above_hull_meV_per_atom": 39, "cohesive_energy_eV_per_atom": 3.16, "band_gap_eV": 1.94, "gap_is_direct": false, "least_direct_gap_eV": 2.09, "density_g_per_cm3": 6.3, "volume_Å3_per_atom": 14.99, "magnetic_order": "none", "dimensions_of_bonding": 3, "is_polar": false, "nearest_neighbours_Å": {"Pd–F": 1.97, "Ag–F": 2.58}, "neighbours": {"Ag": "8 F at 2.58 Å and 2 Ag at 3.05 Å [AgF₈ cube]", "Pd": "4 F at 1.97 Å [PdF₄ square]", "F": "1 Pd at 1.97 Å and 4 Ag at 2.58 Å"}, "shortest_distances_of_other_pairs_Å": {"Ag–Pd": 3.31}, "lowest_mixture_of_other_formulas": [{"formula": "AgPdF3", "space_group": "P2_1/m", "share_of_atoms": 0.595, "formation_energy_eV_per_atom": -1.318, "structure_is_from": "Alexandria"}, {"formula": "Ag5F4", "space_group": "C2/m", "share_of_atoms": 0.214, "formation_energy_eV_per_atom": -1.064, "structure_is_from": "our own calculations"}, {"formula": "Ag2PdF5", "space_group": "C2/c", "share_of_atoms": 0.191, "formation_energy_eV_per_atom": -1.372, "structure_is_from": "Alexandria"}], "energy_above_that_mixture_meV_per_atom": 26}, "structure": {"cell": {"a": 5.867, "c": 6.097}, "sites": [["Ag", "4d", 0, 0.5, 0.25], ["Pd", "2a", 0, 0, 0], ["F", "8h", 0.2377, 0.2377, 0]], "relaxed_in": "r²SCAN", "before_relaxation": {"source": "a calculated one, made by putting other elements into a structure from the Materials Project or the Crystallography Open Database and relaxing it with the learned potential PET-OMat", "space_group": "Cmce", "cell": {"a": 9.057, "b": 7.428, "c": 7.374}, "sites": [["Ag", "8e", 0.25, 0.2291, 0.25], ["Pd", "4a", 0, 0, 0], ["F", "8d", 0.221, 0, 0], ["F", "8f", 0, 0.1991, 0.8195]]}}, "notes_on_the_results": {"notes": ["The crystal's relaxation moved far from the starting structure.", "The crystal's relaxation began in space group Cmce with 14 atoms in the primitive cell, and ended within 0.03 Å of the higher symmetry of space group I4/mmm.", "The crystal lies 39 meV per atom above another structure of this formula, one built by analogy with a form of Ag₂NiF₄, in space group P2_1/c. That structure has a formation energy of −1.288 eV per atom and 14.3 Å³ per atom, and is listed with 14 atoms in its primitive cell. On its own mesh of k-points, that structure's gap is 1.3 eV in r²SCAN.", "No moments survive from a start with parallel spins.", "The band gap is indirect, from the zone-boundary point k = (0.5, 0.5, 0) to Γ. The least direct gap lies at the zone-boundary point k = (0.5, 0.5, 0). Here k is in the reciprocal axes of the conventional cell."]}, "run_times": {"relaxation_and_ground_state": ["The learned potential PET-MAD, first guess at the structure, which DFT may not use (14 atoms): 12 s on 4 vCPUs (Intel Xeon).", "r²SCAN single point, 2 runs (spin-polarised): 5 s (7 atoms, 5×5×5 k-mesh) and 14 s (14 atoms, 48 k-points) on 4 vCPUs.", "r²SCAN relaxation, 5 runs: from 4 s (7 atoms, 5×5×5 k-mesh, 2 steps) to 43 s (14 atoms, 48 k-points, 15 steps) on 4 vCPUs, summing to 92 s.", "r²SCAN single point with band energies, 2 runs (7 atoms, 5×5×5 k-mesh): 5 s (bands at 60 k-points) and 5 s (bands at 7 k-points) on 4 vCPUs.", "Together these used 8.9 vCPU-minutes."]}}